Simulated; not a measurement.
{"formula": "NaRhSi2O6", "space_group": "C2/c", "property": "relaxed structure and formation energy", "method": {"name": "r²SCAN", "program": "dft", "known_error": "On oxides and halides in our tests, it missed measured formation enthalpies by 0.07 eV per atom and volumes by 1% on average. Its competing phases and elements may have used any of our builds. Put on one zero, their energies agreed within 0.13 meV per atom in nine of ten, but about one magnetic run in fifty ended in another state."}, "notes": ["A learned potential took the relaxation's first steps, and DFT finished it. No distortion of lower symmetry was looked for, except any that an order of spins or orbitals brings, so the crystal may be unstable against one.", "The hull is built from a list of measured and predicted phases of these elements, in the same method. Most of those were relaxed by a learned potential and then loosely by DFT, which in a few left the potential's cell as it was.", "In our tests the cohesive energies of 22 transition metals missed by 0.4 eV per atom on average, and a compound carries its elements' errors in proportion.", "A label such as O1 counts that element's sites, in the structure's order.", "The formation energy is relative to bcc Na, fcc Rh, diamond Si and O₂ molecules.", "Our list of phases has no other structure of this formula, so none was compared.", "In our tests on compounds of Rh, Ir, Pd, Pt or Au with oxygen or a halogen, the gap in r²SCAN was typically 30 to 50% narrower than HSE06's, which may itself be too wide."], "structure": {"cell": {"a": 9.668, "b": 8.785, "c": 5.313, "beta": 107.99}, "sites": [["Na", "4e", 0, 0.2027, 0.25], ["Rh", "4e", 0, 0.59, 0.25], ["Si", "8f", 0.2046, 0.0906, 0.7612], ["O", "8f", 0.1166, 0.417, 0.1438], ["O", "8f", 0.1398, 0.2565, 0.6814], ["O", "8f", 0.1467, 0.0134, 0.9904]], "relaxed_in": "r²SCAN", "before_relaxation": {"source": "a calculated one from the Open Quantum Materials Database", "space_group": "C2/c", "cell": {"a": 9.667, "b": 8.787, "c": 5.315, "beta": 107.88}, "sites": [["Na", "4e", 0, 0.2016, 0.25], ["Rh", "4e", 0, 0.5901, 0.25], ["Si", "8f", 0.2041, 0.0908, 0.7624], ["O", "8f", 0.1162, 0.4157, 0.1449], ["O", "8f", 0.142, 0.2583, 0.6791], ["O", "8f", 0.1446, 0.0155, 0.9928]]}}, "values": {"formation_energy_eV_per_atom": -2.348, "energy_above_hull_meV_per_atom": 11, "cohesive_energy_eV_per_atom": 5.64, "band_gap_eV": 2.11, "gap_is_direct": true, "least_direct_gap_eV": 2.11, "density_g_per_cm3": 4.3, "volume_Å3_per_atom": 10.73, "magnetic_order": "none", "dimensions_of_bonding": 3, "is_polar": false, "nearest_neighbours_Å": {"Si–O": 1.59, "Rh–O": 2.02, "Na–O": 2.32}, "neighbours": {"Na": "8 O (6 at 2.32 to 2.48 and 2 at 2.81 Å)", "Rh": "6 O (2 at 2.02, 2 at 2.05 and 2 at 2.07 Å) [RhO₆ octahedron, angles 83 to 96°]", "Si": "4 O (1 at 1.59, 1 at 1.64 and 2 at 1.65 Å) [SiO₄ tetrahedron, angles 106 to 114°]", "O1": "1 Si at 1.65 Å, 2 Rh at 2.05 and 2.07 Å and 1 Na at 2.35 Å", "O2": "1 Si at 1.59 Å, 1 Rh at 2.02 Å (Si–O–Rh 142°) and 1 Na at 2.32 Å", "O3": "2 Si at 1.64 and 1.65 Å (141° apart) and 2 Na at 2.48 and 2.81 Å"}, "shortest_distances_of_other_pairs_Å": {"Na–Si": 2.99, "Rh–Rh": 3.09, "Si–Si": 3.1, "Rh–Si": 3.21, "Na–Rh": 3.22}, "lowest_mixture_of_other_formulas": [{"formula": "SiO2", "space_group": "P3_221", "share_of_atoms": 0.429, "formation_energy_eV_per_atom": -3.021, "structure_is_from": "the Materials Project"}, {"formula": "NaRh2O4", "space_group": "Pnma", "share_of_atoms": 0.3, "formation_energy_eV_per_atom": -1.208, "structure_is_from": "the Materials Project"}, {"formula": "Na2Si2O5", "space_group": "P2_1/c", "share_of_atoms": 0.257, "formation_energy_eV_per_atom": -2.728, "structure_is_from": "the Materials Project"}, {"formula": "Rh", "share_of_atoms": 0.014}], "energy_above_that_mixture_meV_per_atom": 11}, "notes_on_the_results": {"notes": ["Through its 8 O, Na shares edges with 2 Na, 3 Rh and 4 Si, and corners with 4 Si. Through its 6 O, Rh shares edges with 3 Na and 2 Rh, and corners with 6 Si. Through its 4 O, Si shares edges with 2 Na, and corners with 2 Na, 3 Rh and 2 Si (Si–O–Si 141°).", "No moments survive from a start with parallel spins.", "The band gap is direct, at a point near k = (0.02, 0.01, −0.39). Here k is in the reciprocal axes of the conventional cell."]}, "run_times": {"relaxation_and_ground_state": ["The learned potential PET-MAD, first guess at the structure, which DFT may not use (20 atoms): 13 s on 4 vCPUs (Intel Xeon).", "r²SCAN single point (20 atoms, 45 k-points, spin-polarised): 23 s on 4 vCPUs (Intel Xeon).", "r²SCAN single point (20 atoms, 175 k-points): 10 s on 16 vCPUs (Intel Xeon).", "r²SCAN relaxation (20 atoms, 45 k-points, 6 steps): 9 s on 16 vCPUs (Intel Xeon).", "r²SCAN single point with band energies, 2 runs (20 atoms, 45 k-points): 11 s (bands at 107 k-points) and 17 s (bands at 44 k-points) on 16 vCPUs (Intel Xeon).", "r²SCAN single point with band energies (20 atoms, 45 k-points, bands at 17 k-points): 21 s on 4 vCPUs (Intel Xeon).", "Together these used 16 vCPU-minutes."]}}